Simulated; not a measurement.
{"formula": "Cu3TaTe3Se", "space_group": "R3m", "property": "dielectric response", "method": {"name": "r²SCAN perturbation theory for the field, and r²SCAN+rVV10 finite displacements for the vibrations, at 0 K", "program": "dft", "known_error": "In our tests against measurements, in r²SCAN, electronic permittivities over 5, in transition metals' compounds, were typically 16% too high (12 crystals), and static ones under 20 in those compounds were 13% off (10, mostly measured at room temperature)."}, "notes": ["In our tests on crystals that have gaps under 1.5 eV and no Pb or Bi, the electronic permittivity was up to 40% off.", "Our six compounds of Cu had electronic permittivities 15 to 38% too high.", "The indices and the reflectance, at normal incidence, hold well below the gap and above the vibrations, and the polarisability is by Clausius and Mossotti's relation. A single permittivity is a mean over directions, and the single index and the reflectance follow from the mean electronic permittivity. The principal indices are listed lowest first, and the birefringence is their spread.", "Tensors have x along a and y in the plane of a and b, and a Born tensor is that of the atom at its site's listed position, with a row for each direction of the field.", "The listed frequencies are harmonic, at Γ and transverse, with each degenerate set given once. Stability away from Γ wasn't calculated.", "The static permittivity is for a cell that keeps its shape, so it leaves out any part from a piezoelectric strain.", "The values leave out spin–orbit coupling.", "The remaining notes are on the crystal's structure and ground state.", "r²SCAN+rVV10 puts Cu's and Ag's filled d levels too high, so such a compound's gap is typically 0.6 to 1.1 eV too narrow, and can close."], "structure": {"cell": {"a": 8.21, "c": 10.213}, "sites": [["Cu", "9b", 0.1645, 0.8355, 0], ["Ta", "3a", 0, 0, 0.1674], ["Te", "9b", 0.1757, 0.8243, 0.2537], ["Se", "3a", 0, 0, 0.9283]], "relaxed_in": "r²SCAN+rVV10", "starting_structure": "a guess, made by putting other elements into another crystal's structure, and relaxing or resizing it with learned potentials"}, "values": {"static_permittivity": 8.63, "electronic_permittivity": 8.34, "ionic_permittivity": 0.29, "refractive_index": 2.89, "principal_refractive_indices": [2.829, 2.916, 2.916], "birefringence": 0.086, "reflectance_below_the_gap": 0.236, "electronic_polarisability_Å3_per_formula_unit": 33.7, "static_permittivity_tensor": [[8.76, 0, 0], [0, 8.76, 0], [0, 0, 8.36]], "electronic_permittivity_tensor": [[8.5, 0, 0], [0, 8.5, 0], [0, 0, 8.01]], "born_charges_e": [{"site": "Cu", "mean": 0.26, "tensor": [[0.26, 0, 0.02], [0, 0.25, -0.01], [-0.01, 0.01, 0.26]]}, {"site": "Ta", "mean": 1.32, "tensor": [[1.29, 0, 0], [0, 1.29, 0], [0, 0, 1.38]]}, {"site": "Te", "mean": -0.43, "tensor": [[-0.95, 0.61, -0.44], [0.61, -0.25, 0.25], [-0.41, 0.24, -0.09]]}, {"site": "Se", "mean": -0.8, "tensor": [[-0.26, 0, 0], [0, -0.26, 0], [0, 0, -1.87]]}], "infrared_active_frequencies_cm-1": [68, 100, 101, 137, 139, 143, 170, 170, 182, 193, 229, 268], "permittivity_that_each_adds": [0.01, 0.04, 0.05, 0.01, 0.01, 0.0, 0.0, 0.0, 0.01, 0.0, 0.09, 0.06], "other_optical_frequencies_cm-1": [64, 171], "highest_polar_longitudinal_frequency_cm-1": 272}, "ground_state": {"method": "r²SCAN+rVV10", "program": "dft", "energy_above_hull_meV_per_atom": 2, "magnetic_order": "none"}, "notes_on_the_results": {"notes": ["Of the 0.29 that the ions add to the mean permittivity, 0.09 comes from the vibration at 229 cm⁻¹ (kinetic energy 46% Te, 40% Ta and 13% Cu), 0.06 from that at 268 cm⁻¹ (62% Se and 31% Ta) and 0.05 from that at 101 cm⁻¹ (53% Te, 21% Ta and 18% Cu). The polar vibrations' mean frequency, weighted by what each adds and taken over inverse squares, is 146 cm⁻¹. That leaves out those under 100 cm⁻¹, which together add only 0.01.", "The lowest optical vibration's kinetic energy is 64% Te and 36% Cu, and the highest one's 62% Se and 31% Ta."]}, "run_times": {"this_property": ["r²SCAN+rVV10 finite-difference Γ-point phonons with their ground state (8 atoms, 108 k-points): 70 s on 16 vCPUs (Intel Xeon).", "r²SCAN DFPT permittivity and Born charges with their ground state (8 atoms, 108 k-points, further k-points of its own for the field's response): 21 s on 16 vCPUs (AMD EPYC).", "Together these used 24 vCPU-minutes."]}}